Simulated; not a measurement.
{"what": "The passage of one Ni atom through monolayer h-BN with no defect, at 2% biaxial tension.", "series": ["Metals through monolayer h-BN with no defect, at 2% biaxial tension (the metal changes)", "Ni through monolayer h-BN with no defect, under biaxial tension (the strain changes)"], "method": "Plane-wave PAW DFT in our DFT code, with a smooth cutoff about 510 eV, Gaussian smearing of 0.01 eV, a dipole correction and a search for lower electronic states at each minimum and top. Structures, and every value that names no other method, are from r²SCAN+rVV10 on Γ alone, at its own lattice constant. The values of HSE06+rVV10, rev-vdW-DF2, RPBE are single points at those structures, and not their own minima or saddles. HSE06's rVV10 has our DFT code's own fitted damping. RPBE has no dispersion. The periodic cell is neutral, with one guest, and the sheet free-standing, with no substrate, metal film or field. Energies are static, with no zero-point or thermal terms, and with collinear spin and no spin–orbit coupling.", "search": "The learned potential PET-MAD-S 1.6 proposed the structures: it dropped the atom on up to ten spots of each face (or of one, where they're alike) and put it at 16 random places in the sheet, all within 2.3 Å of the cell's middle, and relaxed 6 ways through, of which 1 had its minima relaxed in DFT. The minima and tops given here were then relaxed in r²SCAN+rVV10, with every atom free and the cell fixed, the tops by a climbing elastic band. The atom was also dropped on any of the usual sites that those lacked in r²SCAN+rVV10 itself. The path is the lowest over all those hops, which may be joined through copies by symmetry. Hops that looked far lower than the highest weren't climbed. No path was tried on which the atom stays behind in place of one of the sheet's, so a lower route may exist.", "lab_check": "The barriers are unchecked, as we found no measured one for a metal's passage through a known opening. Against related measurements, mostly on supported sheets or bulk crystals, r²SCAN+rVV10 missed two of our marks. Taking a top under the free atom's energy plus 0.3 eV as passable, it gave 4 of 5 reported outcomes (3 of them inferred with DFT's help), but not the only one that was blocked, Au at bilayer silica. For K on graphene it gave a binding 46% (0.46 eV) stronger, and a height just over 7% lower, than those on graphite, against marks of 25% and 7%. It met our marks on 6 bond lengths in graphene's holes (1.2% off on average; 4 are EXAFS fits of N-doped carbon powders) and on adatoms' sites and magnetism (5 of 6 right, but not Co's site).", "known_errors": "The search can miss a lower path or minimum. A second one, with other random starts and twice the effort, moved 5 of 58 random cases' barriers by over 0.1 eV: one down by 0.4 eV (53%), and four up by 8 to 14%. Another learned potential led DFT to a barrier over 0.1 eV lower in 2 of 27 (by 4 to 5%), and to such a deeper minimum in 1 of 28 (by 7% of its binding). Cells about twice as large moved 10 barriers by 0.05 eV on average (1.5% of their mean, but 45% of the smallest), and their binding energies by up to 7%, though the cases that depend most on the k-mesh weren't among them. In 4 cases VASP, on the same structures, differed by up to 0.02 eV in the barrier (at most 8%) and up to 0.13 eV in the binding energy (29% of that one).", "definitions": "A minimum counts if the guest has pulled none of the sheet's atoms from its place, or else only where no other was found. A landing is the lowest such one that an atom dropped from that side relaxed into, which can lie within the sheet, or at which the proposed paths stopped at over 0.5 Å from the middle on that side, if the way from there has the same top. A barrier is the path's top over that landing, so it leaves out the energy to get away again afterwards. The binding energy is the free atom's and the empty sheet's, less that of the deepest minimum that counts, which needn't lie on the path. A height is over the sheet's middle plane, as that lies about the atom. The solid metal is fcc Ni.", "empty_sheet": {"cell": "B36N36", "unstrained_lattice_constant_A": 2.499, "faces_are_alike": true, "widest_straight_channel_radius_to_the_nuclei_A": 1.47, "buckling_A": 0.0, "cell_moment_muB": {"r²SCAN+rVV10": 0.0, "HSE06+rVV10": 0.0, "rev-vdW-DF2": 0.0, "RPBE": 0.0}, "highest_filled_and_lowest_empty_level_from_the_upper_vacuum_eV": {"r²SCAN+rVV10": [-6.12, -0.92], "HSE06+rVV10": [-6.66, -1.05]}}, "free_atom_moment_muB": {"r²SCAN+rVV10": 2.0, "HSE06+rVV10": 2.0, "rev-vdW-DF2": 2.0, "RPBE": 2.0}, "energies": {"barrier_from_above_eV": {"r²SCAN+rVV10": 4.76, "HSE06+rVV10": 5.22, "rev-vdW-DF2": 4.99, "RPBE": 5.13}, "binding_energy_eV": {"r²SCAN+rVV10": 0.8, "HSE06+rVV10": 0.33, "rev-vdW-DF2": 1.24, "RPBE": 0.56}, "top_over_the_free_atom_eV": {"r²SCAN+rVV10": 3.96, "HSE06+rVV10": 4.89, "rev-vdW-DF2": 3.75, "RPBE": 4.57}, "deepest_minimum_over_the_solid_metal_eV": {"r²SCAN+rVV10": 4.04}, "top_over_the_solid_metal_eV": {"r²SCAN+rVV10": 8.8}}, "agreement": {"barrier_from_above": "The 4 functionals span 0.46 eV (10% of r²SCAN+rVV10's value), and agree on the sign.", "binding_energy": "The 4 functionals span 0.91 eV (114% of r²SCAN+rVV10's value), and agree on the sign.", "top_over_the_free_atom": "The 4 functionals span 1.14 eV (29% of r²SCAN+rVV10's value), and agree on the sign."}, "rates": {"about": "log₁₀ of the passages a second of an atom at the upper landing, by Arrhenius's law with an assumed, and not calculated, attempt frequency of 10¹³ per second. It leaves out getting away on the far side, and the atom's leaving by easier ways.", "at_100_C": {"r²SCAN+rVV10": -51.3, "HSE06+rVV10": -57.5, "rev-vdW-DF2": -54.4, "RPBE": -56.3, "spread_in_decades": 6.2}, "at_400_C": {"r²SCAN+rVV10": -22.6, "HSE06+rVV10": -26.1, "rev-vdW-DF2": -24.4, "RPBE": -25.4, "spread_in_decades": 3.4}}, "landing_from_above": {"height_A": 1.76, "nearest_neighbours_A": {"N": [1.83], "B": [2.27, 2.27, 2.27]}, "guest_hirshfeld_moment_muB": 0.0, "guest_bader_charge_e": 0.18, "largest_move_of_a_sheet_atom_A": 0.07, "cell_moment_muB": {"r²SCAN+rVV10": 0.0, "HSE06+rVV10": 0.0, "rev-vdW-DF2": 0.0, "RPBE": 0.0}, "highest_filled_and_lowest_empty_level_from_the_upper_vacuum_eV": {"r²SCAN+rVV10": [-4.16, -2.61], "HSE06+rVV10": [-4.56, -2.26]}}, "top_of_the_path": {"height_A": -0.34, "nearest_neighbours_A": {"B": [1.78, 1.8, 2.12], "N": [1.79, 1.88, 2.08]}, "guest_hirshfeld_moment_muB": 0.0, "guest_bader_charge_e": 0.18, "sheet_bonds_opened": ["B–N from 1.47 to 2.72 Å", "B–N from 1.47 to 2.40 Å"], "largest_move_of_a_sheet_atom_A": 1.16, "cell_moment_muB": {"r²SCAN+rVV10": 0.0, "HSE06+rVV10": 0.0, "rev-vdW-DF2": 0.0, "RPBE": 0.0}, "highest_filled_and_lowest_empty_level_from_the_upper_vacuum_eV": {"r²SCAN+rVV10": [-4.77, -2.23], "HSE06+rVV10": [-5.82, -1.83]}, "energy_of_bending_the_sheet_alone_eV": 8.33}, "path": {"about": "From above to below, in r²SCAN+rVV10. Energies count from the landing from above, and the images' include the smearing's entropy.", "steps": [{"minimum_eV": 0.0, "height_A": 1.76, "nearest_neighbours_A": {"N": [1.83], "B": [2.27, 2.27, 2.27]}}, {"hop": "climbed", "top_eV": 4.76, "images_height_A": [1.76, 1.6, 1.56, 1.16, 0.7, -0.34, -1.24, -1.65, -1.76], "images_eV": [0.0, 0.39, 0.7, 3.8, 4.23, 4.76, 3.12, 0.43, 0.0], "images_cell_moment_muB": [0, 0, 0, 0, 0, 0, 0, 0, 0]}, {"minimum_eV": 0.0, "height_A": -1.76, "nearest_neighbours_A": {"N": [1.83], "B": [2.27, 2.27, 2.27]}}]}, "structures": {"about": "Cartesian positions in Å, from r²SCAN+rVV10, of the guest and of 24 of the sheet's atoms about its way.", "cell": [[15.296, 0.0, 0.0], [-7.648, 13.247, 0.0], [0.0, 0.0, 14.0]], "empty": ["B 0.00 1.47 0.00", "N 1.27 0.74 0.00", "B -1.27 3.68 0.00", "N 0.00 2.94 0.00", "B 2.55 -2.94 0.00", "B 1.27 -0.74 0.00", "N 2.55 -1.47 0.00", "B 2.55 1.47 0.00", "N 3.82 0.74 0.00", "B 1.27 3.68 0.00", "N 2.55 2.94 0.00", "B 3.82 -0.74 0.00", "N -3.82 0.74 0.00", "B -2.55 -2.94 0.00", "N -1.27 -3.68 0.00", "B -3.82 -0.74 0.00", "N -2.55 -1.47 0.00", "B -2.55 1.47 0.00", "N -1.27 0.74 0.00", "N -2.55 2.94 0.00", "B 0.00 -2.94 0.00", "N 1.27 -3.68 0.00", "B -1.27 -0.74 0.00", "N 0.00 -1.47 0.00"], "landing_from_above": ["Ni 0.00 -1.47 1.78", "B 0.00 1.48 0.00", "N 1.28 0.75 0.01", "B -1.28 3.68 -0.01", "N 0.00 2.95 -0.01", "B 2.56 -2.95 0.01", "B 1.30 -0.72 0.07", "N 2.56 -1.48 0.01", "B 2.55 1.48 0.00", "N 3.83 0.74 0.01", "B 1.28 3.68 -0.01", "N 2.55 2.95 0.00", "B 3.83 -0.74 0.00", "N -3.83 0.74 0.00", "B -2.56 -2.95 0.01", "N -1.28 -3.69 0.02", "B -3.83 -0.74 0.00", "N -2.56 -1.48 0.01", "B -2.55 1.48 0.00", "N -1.28 0.75 0.01", "N -2.55 2.95 -0.01", "B 0.00 -2.97 0.07", "N 1.28 -3.69 0.02", "B -1.30 -0.72 0.07", "N 0.00 -1.47 -0.05"], "top_of_the_path": ["Ni 0.28 -0.44 -0.19", "B 0.02 1.65 -0.41", "N 1.27 1.00 -0.60", "B -1.31 3.75 -0.18", "N -0.03 3.07 -0.23", "B 2.65 -3.08 0.38", "B 1.42 -1.29 0.87", "N 2.75 -1.64 0.66", "B 2.53 1.53 -0.23", "N 3.78 0.72 0.02", "B 1.28 3.75 -0.16", "N 2.55 3.01 -0.13", "B 3.86 -0.76 0.23", "N -3.87 0.77 -0.15", "B -2.53 -2.94 0.10", "N -1.26 -3.70 0.20", "B -3.89 -0.70 -0.08", "N -2.62 -1.45 0.00", "B -2.62 1.55 -0.25", "N -1.35 0.84 -0.39", "N -2.58 3.00 -0.20", "B 0.05 -3.10 0.52", "N 1.34 -3.79 0.33", "B -1.52 -0.58 -0.11", "N 0.16 -1.80 1.10"]}, "run_times": ["relaxation with r²SCAN+rVV10 in our DFT code (2 atoms): 4 s on 8 vCPUs (AMD EPYC).", "starting structures, relaxed by the learned potential PET-MAD-S 1.6 (72 atoms): 57 s on 4 vCPUs (AMD EPYC).", "r²SCAN+rVV10 relaxations in our DFT code, with searches for lower electronic states, 7 runs (72 to 73 atoms): 24 to 642 s each on 16 vCPUs (AMD EPYC, AMD EPYC 9755, Intel Xeon).", "a search for resting places and paths, by the learned potential PET-MAD-S 1.6 (73 atoms): 509 s on 8 vCPUs (Intel Xeon).", "r²SCAN+rVV10 climbing elastic band in our DFT code, with a search for lower electronic states at its top (73 atoms): 264 s on 16 vCPUs (Intel Xeon).", "single points in our DFT code, with searches for lower electronic states, by r²SCAN+rVV10, rev-vdW-DF2, RPBE, 4 runs (1 to 73 atoms): 75 to 325 s each on 16 vCPUs (AMD EPYC, Intel Xeon).", "HSE06+rVV10 single point in our DFT code, started from r²SCAN+rVV10's, with searches for lower electronic states, 2 runs (73 atoms): 335 to 575 s each on 16 vCPUs (AMD EPYC).", "single points in our DFT code, with searches for lower electronic states, by r²SCAN+rVV10 (72 atoms): 42 s on 16 vCPUs (Intel Xeon).", "HSE06+rVV10 single point in our DFT code, started from r²SCAN+rVV10's, with searches for lower electronic states, 2 runs (1 to 72 atoms): 16 to 33 s each on one H200.", "r²SCAN+rVV10 relaxation of the solid metal in our DFT code (1 atoms): 9 s on 8 vCPUs (AMD EPYC)."]}